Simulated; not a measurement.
{"formula": "SrSe", "space_group": "Fm-3m", "property": "relaxed structure and ground state", "method": {"name": "PBE0", "program": "dft", "in_general": "The crystal is relaxed with density functional theory in a plane-wave PAW code, using PBE0, a hybrid functional with a quarter of exact exchange, with spin. DFT starts from a learned potential's guess (PET-MAD or PET-OMat) where that lies near the starting structure, and from the starting structure too where the guess goes far. A few collinear magnetic orders are tried wherever a moment survives, and the relaxation keeps the starting symmetry unless such an order lowers it. All this is at 0 K, for perfectly ordered crystals, without zero-point energy, spin–orbit coupling, a Hubbard U or long-range dispersion forces. Here r²SCAN relaxes each crystal first and searches its magnetic orders. PBE0 then relaxes it again on a coarser k-mesh, and its energy is corrected to the usual mesh by the change that r²SCAN shows between the two. In HSE06, where we tested it, that leaves an error of about 2 meV per atom in an insulator, and up to 20 in a metal. Where both functionals give a crystal no moments and a gap of over 0.15 eV, and r²SCAN shows that the coarser mesh displaces its structure, that is corrected in the same way."}, "values": {"volume_Å3_per_atom": 30.78, "density_g_per_cm3": 4.49, "formation_energy_eV_per_atom": -2.291, "band_gap_eV": 3.77, "least_direct_gap_eV": 4.42, "magnetic_order": "none"}, "structure": {"cell": {"a": 6.268}, "sites": [["Sr", "4a", 0, 0, 0], ["Se", "4b", 0.5, 0.5, 0.5]], "relaxed_in": "PBE0", "starting_structure": "a measured one from the Crystallography Open Database", "before_relaxation": {"space_group": "Fm-3m", "cell": {"a": 6.23}, "sites": [["Sr", "4a", 0, 0, 0], ["Se", "4b", 0.5, 0.5, 0.5]]}}, "measured": ["Measured at an unlisted temperature: a = 6.230 Å (Wyckoff, Crystal Structures, volume 1, 1963; COD 9008729). The relaxed volume is 1.8% larger."], "notes_on_the_results": {"notes": ["Relaxed SrSe: space group Fm-3m, 2 atoms in the primitive cell, 30.78 Å³ per atom, 4.49 g/cm³", "Neighbours: Sr has 6 Se at 3.13 Å [SrSe₆ octahedron]. Se has 6 Sr at 3.13 Å.", "Formation energy: −2.291 eV per atom, from fcc Sr (space group Fm-3m) and trigonal Se (space group P3_121).", "Magnetism: no moments.", "r²SCAN had relaxed the crystal to 30.89 Å³ per atom.", "Band gap (PBE0): 3.77 eV, indirect, from Γ to X. The least direct gap is 4.42 eV, at X. On this structure r²SCAN's gap is 2.66 eV, and its least direct gap is 3.24 eV."]}, "run_times": {"this_calculation": ["r²SCAN single point, 4 runs (2 atoms): from 1 s (5×5×5 k-mesh) to 3 s (5×5×5 k-mesh, spin-polarised) on 4 vCPUs (Intel Xeon), summing to 8 s.", "r²SCAN relaxation (2 atoms, 5×5×5 k-mesh, 3 steps): 3 s on 4 vCPUs (Intel Xeon 6975P-C).", "PBE0 relaxation (2 atoms, 5×5×5 k-mesh, 3 steps): 14 s on 16 vCPUs (Intel Xeon).", "r²SCAN single point with band energies, 2 runs (2 atoms, 5×5×5 k-mesh): 1 s (bands at 46 k-points) and 1 s (bands at 6 k-points) on 4 vCPUs (Intel Xeon).", "PBE0 single point with band energies (2 atoms, 5×5×5 k-mesh, bands at 1 k-point): 3 s on 16 vCPUs (Intel Xeon).", "Together these used 5.4 vCPU-minutes."]}}